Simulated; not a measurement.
{"formula": "Y2Ni2Si2C", "space_group": "C2/m", "property": "relaxed structure and formation energy", "method": {"name": "r²SCAN", "program": "dft", "known_error": "On alloys and other crystals with few anions or none in our tests, it missed measured formation enthalpies by 0.05 eV per atom and volumes by 1.5% on average. Its competing phases and elements may have used any of our builds. Put on one zero, their energies agreed within 0.13 meV per atom in nine of ten, but about one magnetic run in fifty ended in another state."}, "notes": ["A learned potential took the relaxation's first steps, and DFT finished it. No distortion of lower symmetry was looked for, except any that an order of spins or orbitals brings, so the crystal may be unstable against one.", "The hull is built from a list of measured and predicted phases of these elements, in the same method. Most of those were relaxed by a learned potential and then loosely by DFT, which in a few left the potential's cell as it was.", "In our tests the cohesive energies of 22 transition metals missed by 0.4 eV per atom on average, and a compound carries its elements' errors in proportion.", "The states at the Fermi level are averaged over about 0.1 eV.", "Our list of phases has no other structure of this formula, so none was compared."], "structure": {"cell": {"a": 10.451, "b": 3.898, "c": 6.781, "beta": 128.44}, "sites": [["Y", "4i", 0.4369, 0, 0.1693], ["Ni", "4i", 0.2026, 0, 0.3018], ["Si", "4i", 0.1534, 0, 0.6004], ["C", "2a", 0, 0, 0]], "relaxed_in": "r²SCAN", "before_relaxation": {"source": "a calculated one from the Alexandria database", "space_group": "C2/m", "cell": {"a": 10.542, "b": 3.903, "c": 6.795, "beta": 128.63}, "sites": [["Y", "4i", 0.4364, 0, 0.1679], ["Ni", "4i", 0.2041, 0, 0.3059], ["Si", "4i", 0.1514, 0, 0.6015], ["C", "2a", 0, 0, 0]]}}, "values": {"formation_energy_eV_per_atom": -0.674, "energy_above_hull_meV_per_atom": 92, "cohesive_energy_eV_per_atom": 5.6, "band_gap_eV": 0.0, "states_at_fermi_level_per_eV_per_atom": 0.6, "unenhanced_sommerfeld_coefficient_mJ_per_K2_per_mol_of_atoms": 1.42, "density_g_per_cm3": 5.58, "volume_Å3_per_atom": 15.46, "magnetic_order": "none", "dimensions_of_bonding": 3, "is_polar": false, "nearest_neighbours_Å": {"Ni–C": 1.81, "Ni–Si": 2.29, "Y–C": 2.55}, "neighbours": {"Y": "2 C at 2.55 Å (100° apart), 5 Si (2 at 2.99, 2 at 3.04 and 1 at 3.07 Å), 6 Ni at 3.04 to 3.22 Å and 3 Y (1 at 3.28 and 2 at 3.63 Å) [1 more Si at 3.53 Å]", "Ni": "1 C at 1.81 Å, 3 Si (2 at 2.29 and 1 at 2.38 Å), 2 Ni at 2.95 Å and 6 Y at 3.04 to 3.22 Å", "Si": "3 Ni (2 at 2.29 and 1 at 2.38 Å), 1 Si at 2.59 Å and 5 Y (2 at 2.99, 2 at 3.04 and 1 at 3.07 Å) [1 more Y at 3.53 Å]", "C": "2 Ni at 1.81 Å (180° apart) and 4 Y at 2.55 Å [CNi₂Y₄ octahedron, angles 80 to 100°]"}, "lowest_mixture_of_other_formulas": [{"formula": "Y3Ni4Si4", "space_group": "Immm", "share_of_atoms": 0.393, "formation_energy_eV_per_atom": -0.854, "structure_is_by_analogy": true}, {"formula": "YNi2Si2", "space_group": "I4/mmm", "share_of_atoms": 0.357, "formation_energy_eV_per_atom": -0.873, "structure_is_from": "the Materials Project"}, {"formula": "Y3C4", "space_group": "P4/mnc", "share_of_atoms": 0.25, "formation_energy_eV_per_atom": -0.475, "structure_is_from": "the Materials Project"}], "energy_above_that_mixture_meV_per_atom": 92}, "notes_on_the_results": {"notes": ["The formation energy is relative to hcp Y (ferromagnetic in r²SCAN, unlike the real metal; the moments lower that metal by about 40 meV per Y atom), ferromagnetic fcc Ni, diamond Si and graphite.", "No lower state came from starting with parallel or opposed spins."]}, "run_times": {"relaxation_and_ground_state": ["The learned potential PET-OMat, first guess at the structure, which DFT may not use (7 atoms): 12 s on 4 vCPUs (AMD EPYC).", "r²SCAN single point, 6 runs (7 atoms): from 9 s (360 k-points, light settings) to 23 s (360 k-points, spin-polarised, light settings) on 4 vCPUs (AMD EPYC), summing to 91 s.", "r²SCAN single point, 5 runs: from 9 s to 14 s (both of those: 14 atoms, 180 k-points, spin-polarised, light settings) on 16 vCPUs (AMD EPYC), summing to 54 s.", "r²SCAN relaxation (7 atoms, 360 k-points, 5 steps): 7 s on 16 vCPUs (AMD EPYC).", "r²SCAN single point with band energies (7 atoms, 400 k-points, bands at 596 k-points): 8 s on 16 vCPUs (AMD EPYC).", "Together these used 25 vCPU-minutes."]}}